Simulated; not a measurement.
{"formula": "AgGa2O2(AsO4)", "space_group": "C2/c", "property": "relaxed structure and formation energy", "method": {"name": "r²SCAN", "program": "dft", "known_error": "On oxides and halides in our tests, it missed measured formation enthalpies by 0.07 eV per atom and volumes by 1% on average. Its competing phases and elements may have used any of our builds. Put on one zero, their energies agreed within 0.13 meV per atom in nine of ten, but about one magnetic run in fifty ended in another state."}, "notes": ["A learned potential took the relaxation's first steps, and DFT finished it. No distortion of lower symmetry was looked for, except any that an order of spins or orbitals brings, so the crystal may be unstable against one.", "The hull is built from a list of measured and predicted phases of these elements, in the same method. Most of those were relaxed by a learned potential and then loosely by DFT, which in a few left the potential's cell as it was.", "In our tests the cohesive energies of 22 transition metals missed by 0.4 eV per atom on average, and a compound carries its elements' errors in proportion.", "A label such as O1 counts that element's sites, in the structure's order.", "Our list of phases has no other structure of this formula, so none was compared.", "r²SCAN puts Cu's and Ag's filled d levels too high, so such a compound's gap is typically 0.8 to 1.5 eV too narrow, and can close."], "structure": {"cell": {"a": 8.933, "b": 11.287, "c": 5.834, "beta": 114.7}, "sites": [["Ag", "4e", 0, 0.1002, 0.25], ["Ga", "8f", 0.1304, 0.4233, 0.1601], ["As", "4e", 0, 0.8052, 0.25], ["O", "8f", 0.0981, 0.2683, 0.0221], ["O", "8f", 0.1216, 0.4431, 0.4711], ["O", "8f", 0.1303, 0.1008, 0.6951]], "relaxed_in": "r²SCAN", "before_relaxation": {"source": "a calculated one from the Alexandria database", "space_group": "C2/c", "cell": {"a": 9.072, "b": 11.515, "c": 5.9, "beta": 114.47}, "sites": [["Ag", "4e", 0, 0.0991, 0.25], ["Ga", "8f", 0.13, 0.4236, 0.1585], ["As", "4e", 0, 0.804, 0.25], ["O", "8f", 0.0988, 0.2684, 0.0252], ["O", "8f", 0.1214, 0.4439, 0.47], ["O", "8f", 0.1302, 0.1015, 0.693]]}}, "values": {"formation_energy_eV_per_atom": -1.489, "energy_above_hull_meV_per_atom": 70, "cohesive_energy_eV_per_atom": 4.34, "band_gap_eV": 1.84, "gap_is_direct": false, "least_direct_gap_eV": 1.86, "density_g_per_cm3": 5.2, "volume_Å3_per_atom": 13.36, "magnetic_order": "none", "dimensions_of_bonding": 3, "is_polar": false, "nearest_neighbours_Å": {"As–O": 1.68, "Ga–O": 1.85, "Ag–O": 2.36}, "neighbours": {"Ag": "6 O (2 at 2.36, 2 at 2.63 and 2 at 2.67 Å) [2 more O at 3.12 Å]", "Ga": "5 O at 1.85 to 2.07 Å [GaO₅ trigonal bipyramid]", "As": "4 O (2 at 1.68 and 2 at 1.70 Å) [AsO₄ tetrahedron, angles 103 to 121°]", "O1": "1 As at 1.68 Å, 1 Ga at 1.90 Å (As–O–Ga 142°) and 1 Ag at 2.67 Å", "O2": "3 Ga (1 at 1.85, 1 at 1.86 and 1 at 2.07 Å)", "O3": "1 As at 1.70 Å, 1 Ga at 1.96 Å (As–O–Ga 136°) and 2 Ag at 2.36 and 2.63 Å"}, "shortest_distances_of_other_pairs_Å": {"Ga–Ga": 2.88, "Ag–Ga": 3.65, "Ag–Ag": 3.69}, "lowest_mixture_of_other_formulas": [{"formula": "GaAsO4", "space_group": "P3_121", "share_of_atoms": 0.6, "formation_energy_eV_per_atom": -1.65, "structure_is_from": "the Materials Project"}, {"formula": "AgGaO2", "space_group": "P6_3/mmc", "share_of_atoms": 0.4, "formation_energy_eV_per_atom": -1.423, "structure_is_from": "the Materials Project"}], "energy_above_that_mixture_meV_per_atom": 70}, "notes_on_the_results": {"notes": ["Through its 6 O, Ag shares edges with 2 Ag and 3 As, and corners with 6 Ga. Through its 5 O, Ga shares edges with 2 Ga, and corners with 3 Ag, 2 Ga (Ga–O–Ga 132°) and 2 As. Through its 4 O, As shares edges with 3 Ag, and corners with 4 Ga.", "The formation energy is relative to fcc Ag, α-Ga, black As (not its usual form) and O₂ molecules.", "No moments survive from a start with parallel spins.", "The band gap is indirect, from a point near k = (0.18, 0.87, 0.14) to Γ. The least direct gap lies at Γ. Here k is in the reciprocal axes of the conventional cell."]}, "run_times": {"relaxation_and_ground_state": ["The learned potential PET-MAD, first guess at the structure, which DFT may not use (20 atoms): 20 s on 4 vCPUs (AMD EPYC).", "r²SCAN single point (20 atoms, 36 k-points, spin-polarised): 21 s on 4 vCPUs (AMD EPYC).", "r²SCAN single point (20 atoms, 175 k-points): 10 s on 16 vCPUs (AMD EPYC).", "r²SCAN relaxation (20 atoms, 36 k-points, 6 steps): 8 s on 16 vCPUs (AMD EPYC).", "r²SCAN single point with band energies (20 atoms, 36 k-points, bands at 89 k-points): 10 s on 16 vCPUs (AMD EPYC).", "r²SCAN single point with band energies (20 atoms, 36 k-points, bands at 29 k-points): 15 s on 4 vCPUs (AMD EPYC).", "Together these used 11 vCPU-minutes."]}}